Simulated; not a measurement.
{"formula": "Y6Si5", "space_group": "Ibam", "property": "relaxed structure and formation energy", "method": {"name": "r²SCAN", "program": "dft", "known_error": "On alloys and other crystals with few anions or none in our tests, it missed measured formation enthalpies by 0.05 eV per atom and volumes by 1.5% on average. Its competing phases and elements may have used one too. Put on one zero, their energies agreed within 0.13 meV per atom in nine of ten, but about one magnetic run in fifty ended in another state."}, "notes": ["The hull is built from a list of measured and predicted phases of these elements, in the same method. Most of those were relaxed by a learned potential and then loosely by DFT, which in a few left the potential's cell as it was.", "In our tests the cohesive energies of 22 transition metals missed by 0.4 eV per atom on average, and a compound carries its elements' errors in proportion.", "The states at the Fermi level are averaged over about 0.1 eV.", "A label such as Y1 counts that element's sites, in the structure's order.", "The formation energy is relative to hcp Y (ferromagnetic in r²SCAN, unlike the real metal; the moments lower it by about 40 meV per atom) and diamond Si.", "Our list of phases has no other structure of this formula, so none was compared."], "structure": {"cell": {"a": 8.696, "b": 19.178, "c": 6.286}, "sites": [["Y", "8g", 0, 0.3022, 0.25], ["Y", "8j", 0.1154, 0.1367, 0], ["Y", "8j", 0.2273, 0.4458, 0], ["Si", "4a", 0, 0, 0.25], ["Si", "8j", 0.0942, 0.5807, 0], ["Si", "8j", 0.1935, 0.7978, 0]], "relaxed_in": "r²SCAN", "before_relaxation": {"source": "a guess, made by putting other elements into a known structure and scaling its cell", "space_group": "Ibam", "cell": {"a": 8.806, "b": 18.96, "c": 6.072}, "sites": [["Y", "8g", 0, 0.3062, 0.25], ["Y", "8j", 0.1156, 0.1413, 0], ["Y", "8j", 0.239, 0.4387, 0], ["Si", "4a", 0, 0, 0.25], ["Si", "8j", 0.0959, 0.5724, 0], ["Si", "8j", 0.1963, 0.7921, 0]]}}, "values": {"formation_energy_eV_per_atom": -0.742, "energy_above_hull_meV_per_atom": 116, "cohesive_energy_eV_per_atom": 5.11, "band_gap_eV": 0.0, "states_at_fermi_level_per_eV_per_atom": 0.49, "unenhanced_sommerfeld_coefficient_mJ_per_K2_per_mol_of_atoms": 1.16, "density_g_per_cm3": 4.27, "volume_Å3_per_atom": 23.83, "magnetic_order": "none", "dimensions_of_bonding": 3, "is_polar": false, "nearest_neighbours_Å": {"Y–Si": 2.74}, "neighbours": {"Y1": "6 Si (2 at 2.86, 2 at 3.00 and 2 at 3.10 Å) and 6 Y (2 at 3.14, 2 at 3.68 and 2 at 3.74 Å)", "Y2": "7 Si at 2.74 to 3.51 Å and 10 Y at 3.68 to 3.91 Å", "Y3": "7 Si at 2.83 to 3.39 Å", "Si1": "8 Y (4 at 3.03 and 4 at 3.22 Å) and 2 Si at 3.14 Å", "Si2": "7 Y (5 at 2.74 to 2.86 and 2 at 3.39 Å)", "Si3": "9 Y at 2.92 to 3.51 Å"}, "lowest_mixture_of_other_formulas": [{"formula": "YSi", "space_group": "Cmcm", "share_of_atoms": 0.636, "formation_energy_eV_per_atom": -0.9, "structure_is_from": "the Materials Project"}, {"formula": "Y5Si3", "space_group": "P6_3/mcm", "share_of_atoms": 0.364, "formation_energy_eV_per_atom": -0.784, "structure_is_from": "the Materials Project"}], "energy_above_that_mixture_meV_per_atom": 116}, "notes_on_the_results": {"notes": ["DFT reaches this structure both by itself and after a learned potential has taken the relaxation's first steps. No distortion of lower symmetry was looked for, except any that an order of spins or orbitals brings, so the crystal may be unstable against one.", "No lower state came from starting with parallel or opposed spins."]}, "run_times": {"relaxation_and_ground_state": ["The learned potential PET-MAD, first guess at the structure, which DFT may not use (22 atoms): 14 s on 4 vCPUs (AMD EPYC).", "r²SCAN single point, 4 runs (22 atoms): from 13 s (72 k-points, light settings) to 41 s (24 k-points, spin-polarised) on 4 vCPUs (AMD EPYC), summing to 96 s.", "r²SCAN single point, 9 runs: from 13 s (22 atoms, 64 k-points, spin-polarised, light settings) to 47 s (44 atoms, 36 k-points, spin-polarised, light settings) on 16 vCPUs (AMD EPYC), summing to 3.5 min.", "r²SCAN relaxation, 2 runs (22 atoms, 5 steps): 10 s (36 k-points) and 17 s (72 k-points) on 16 vCPUs (AMD EPYC).", "r²SCAN single point with band energies (22 atoms, 96 k-points, bands at 77 k-points): 19 s on 16 vCPUs (AMD EPYC).", "Together these used 75 vCPU-minutes."]}}